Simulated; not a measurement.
{"formula": "BaYCuTeS2", "space_group": "Cmcm", "property": "phonon spectrum", "method": {"name": "harmonic phonons by finite displacements in r²SCAN+rVV10", "program": "Our DFT code for the forces and phonopy 4.13 for the interpolation, with our own scripts for the force constants and sums", "known_error": "In our tests of r²SCAN, 11 of 136 crystals with a measured structure had an imaginary mode, and in 7 crystals whose lowest mode was at 20i to 73i cm⁻¹, VASP's lay within 9 cm⁻¹ of it."}, "notes": ["The force constants are from frozen waves at 6 distinct wavevectors, on a superlattice that is at least 8 Å across.", "The LO–TO splitting is from Born charges and ε∞ found by perturbation theory in our DFT code with r²SCAN.", "The optical frequencies at Γ are without the shift of the longitudinal modes.", "The zone's boundary is listed only where a wave doubles the cell.", "The dispersion's lines are in the reciprocal axes of the conventional cell, and run from Γ up to the wave that doubles the primitive cell. A point with * is interpolated, which is least sure for the lowest branches, and can make a real mode imaginary. At ζ = 0 the longitudinal modes have their shift for that direction. On a superlattice under 10 Å across, a low mode with * can be off by half or more, as one was in our test of HfVGe.", "A negative frequency is an imaginary one.", "Wavevectors q are in the reciprocal axes of the conventional cell. After ≡ comes the shortest equivalent one.", "The values leave out spin–orbit coupling.", "The remaining notes are on the crystal's structure and ground state.", "r²SCAN+rVV10 puts Cu's and Ag's filled d levels too high, so such a compound's gap is typically 0.6 to 1.1 eV too narrow, and can close."], "caution": "Some of these results are doubtful; see the notes after them.", "structure": {"cell": {"a": 4.093, "b": 14.381, "c": 10.97}, "sites": [["Ba", "4c", 0, 0.2197, 0.25], ["Y", "4a", 0, 0, 0], ["Cu", "4c", 0, 0.5239, 0.25], ["Te", "4c", 0, 0.9099, 0.25], ["S", "8f", 0, 0.3838, 0.5758]], "relaxed_in": "r²SCAN+rVV10", "starting_structure": "a calculated one from the Open Quantum Materials Database"}, "values": {"has_imaginary_modes": true, "most_imaginary_frequency_cm-1": -27, "most_imaginary_at": "q = (1, 0, 0) ≡ (0, 1, 0)", "highest_frequency_cm-1": 291, "optical_frequencies_at_gamma_cm-1": [27, 49, 58, 63, 73, 73, 88, 89, 93, 94, 102, 110, 126, 127, 128, 144, 145, 145, 153, 166, 178, 198, 199, 211, 213, 215, 243, 244, 249, 250, 255, 272, 277], "highest_longitudinal_frequency_at_gamma_cm-1": 291, "frequencies_at_zone_boundary_cm-1": {"q = (1, 0, 0) ≡ (0, 1, 0)": [-27, 38, 51, 59, 62, 62, 64, 71, 73, 77, 77, 88, 89, 90, 106, 123, 126, 130, 145, 146, 161, 163, 166, 179, 198, 200, 211, 212, 216, 236, 247, 253, 254, 259, 272, 283], "q = (0, 0, 1/2)": [-15, -15, 33, 33, 55, 55, 73, 73, 81, 81, 91, 91, 99, 99, 108, 108, 130, 130, 145, 145, 151, 151, 182, 182, 198, 198, 212, 212, 245, 245, 247, 247, 260, 260, 276, 276], "q = (1, 0, 1/2) ≡ (0, 1, 1/2)": [40, 40, 57, 57, 59, 59, 62, 62, 75, 75, 85, 85, 90, 90, 103, 103, 132, 132, 146, 146, 161, 161, 178, 178, 199, 199, 212, 212, 233, 233, 247, 247, 258, 258, 276, 276], "q = (1/2, 1/2, 1/2)": [54, 54, 62, 62, 79, 79, 82, 82, 94, 94, 99, 99, 112, 112, 118, 118, 145, 145, 158, 158, 165, 165, 171, 171, 214, 214, 225, 225, 232, 232, 244, 244, 251, 251, 261, 261], "q = (1/2, 1/2, 0)": [54, 56, 59, 60, 60, 80, 81, 84, 90, 96, 100, 110, 111, 115, 123, 123, 138, 148, 152, 158, 161, 165, 171, 173, 211, 220, 221, 225, 230, 240, 241, 245, 249, 253, 253, 266]}, "dispersion_cm-1": {"(ζ, 0, 0)": {"ζ = 0": [0, 0, 0, 27, 49, 58, 63, 73, 76, 88, 89, 94, 95, 102, 110, 126, 127, 128, 144, 145, 148, 153, 166, 178, 198, 211, 213, 215, 243, 244, 249, 250, 255, 272, 277, 277], "ζ = 1/2*": [54, 56, 59, 59, 65, 77, 81, 84, 85, 100, 102, 110, 112, 114, 122, 123, 140, 147, 152, 158, 161, 165, 171, 173, 211, 219, 221, 225, 231, 240, 241, 245, 249, 253, 253, 267], "ζ = 1": [-27, 38, 51, 59, 62, 62, 64, 71, 73, 77, 77, 88, 89, 90, 106, 123, 126, 130, 145, 146, 161, 163, 166, 179, 198, 200, 211, 212, 216, 236, 247, 253, 254, 259, 272, 283]}, "(0, ζ, 0)": {"ζ = 0": [0, 0, 0, 27, 49, 58, 63, 73, 73, 88, 89, 93, 95, 110, 111, 126, 127, 138, 144, 145, 147, 153, 166, 184, 198, 199, 211, 213, 215, 243, 244, 249, 255, 267, 272, 291], "ζ = 1/2*": [-20, 31, 32, 40, 54, 61, 64, 70, 73, 83, 89, 91, 91, 95, 113, 126, 129, 129, 145, 146, 153, 159, 167, 183, 198, 200, 211, 213, 215, 238, 248, 250, 255, 263, 271, 288], "ζ = 1": [-27, 38, 51, 59, 62, 62, 64, 71, 73, 77, 77, 88, 89, 90, 106, 123, 126, 130, 145, 146, 161, 163, 166, 179, 198, 200, 211, 212, 216, 236, 247, 253, 254, 259, 272, 283]}, "(0, 0, ζ)": {"ζ = 0": [0, 0, 0, 31, 49, 58, 63, 73, 73, 88, 93, 94, 95, 102, 110, 127, 127, 128, 144, 145, 145, 153, 178, 184, 198, 199, 211, 213, 242, 243, 249, 250, 255, 267, 272, 277], "ζ = 1/4*": [-13, 16, 18, 34, 44, 63, 66, 73, 73, 89, 92, 93, 95, 102, 109, 115, 128, 131, 145, 145, 148, 152, 179, 183, 198, 199, 211, 212, 242, 244, 248, 248, 257, 265, 274, 277], "ζ = 5/12*": [-16, -10, 28, 38, 50, 59, 73, 73, 76, 86, 90, 91, 97, 100, 108, 108, 130, 131, 145, 145, 150, 151, 181, 182, 198, 199, 212, 212, 244, 245, 246, 247, 259, 262, 275, 276], "ζ = 1/2": [-15, -15, 33, 33, 55, 55, 73, 73, 81, 81, 91, 91, 99, 99, 108, 108, 130, 130, 145, 145, 151, 151, 182, 182, 198, 198, 212, 212, 245, 245, 247, 247, 260, 260, 276, 276]}}, "density_of_states": {"bin_width_cm-1": 20, "percent_of_modes": [0, 2, 9, 9, 13, 10, 6, 11, 7, 0, 7, 9, 13, 4, 0], "percent_imaginary": 0.2}, "mean_frequency_cm-1": null, "zero_point_energy_meV_per_atom": null, "vibrational_entropy_J_per_K_mol_atoms": null, "isochoric_heat_capacity_J_per_K_mol_atoms": null}, "ground_state": {"method": "r²SCAN+rVV10", "program": "our DFT code", "energy_above_hull_meV_per_atom": 66, "magnetic_order": "none"}, "notes_on_the_results": {"notes": ["There are imaginary modes at 2 of the 6 wavevectors that were calculated. The lowest calculated mode is 27i cm⁻¹ at the zone-boundary point q = (1, 0, 0) ≡ (0, 1, 0). It has 30% of its kinetic energy on Ba, 25% on Te, 18% on Y, 14% on S and 12% on Cu, and moves the atoms mostly along c. So the crystal would distort at 0 K, unless zero-point motion prevents it. Heat can make such a structure stable, which harmonic phonons can't show.", "The sums over the modes don't count as values, since they need every mode to be real. With every imaginary mode, which is 0.2% of all, taken as a real one of the same size, the sums over the zone give a mean frequency of 150 cm⁻¹, a zero-point energy of 27.8 meV per atom, and at 298 K an entropy of 37.3 and a heat capacity of 23.7 J/(K·mol of atoms). The lowest gap in the spectrum runs from 184 to 198 cm⁻¹."]}, "run_times": {"this_property": ["Our DFT code, r²SCAN+rVV10 single point, 56 runs: from 14 s (12 atoms, 192 k-points) to 69 s (24 atoms, 96 k-points) on 16 vCPUs (AMD EPYC), summing to 39 min.", "Our DFT code, r²SCAN DFPT permittivity and Born charges with their ground state (12 atoms, 80 k-points, further k-points of its own for the field's response): 47 s on 16 vCPUs (AMD EPYC).", "phonopy, phonon spectrum and thermal properties from given force constants (12 atoms): 5 s on 4 vCPUs (Intel Xeon).", "phonopy, phonon density of states from given force constants (12 atoms): 2 s on 4 vCPUs (Intel Xeon).", "phonopy, phonon dispersion from given force constants (12 atoms): 2 s on 4 vCPUs (Intel Xeon).", "Together these used 11 vCPU-hours."]}}